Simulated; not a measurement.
{"formula": "C8H8Cl2CoN4", "space_group": "I4_122", "property": "band gap and magnetic moments under pressure", "method": {"name": "r²SCAN+rVV10, from cells of slightly less and more volume with the shape and atoms relaxed, at 0 K", "program": "dft", "known_error": "In our tests of r²SCAN on nine mostly stiff crystals without moments, the gap's dE/d ln V was on average 1.0 eV from the measured one and its dE/dP 7 meV per GPa, though a soft crystal's error per GPa can be many times that, and those tests say nothing of a magnet's slopes."}, "notes": ["The remaining notes are on the crystal's structure and ground state.", "Without a U, the gap in r²SCAN+rVV10 of a compound with moments on an open d shell can be several times too narrow.", "r²SCAN+rVV10 can choose the wrong magnetic order, or give one to a crystal that really has none."], "caution": "Some of these results are doubtful; see the notes after them.", "values": {"gap_slope_with_pressure_meV_per_GPa": -24.5, "gap_slope_with_log_volume_eV": 0.45, "least_direct_gap_slope_with_log_volume_eV": 0.44, "log_moment_slope_with_log_volume": 0.0, "hydrostatic_bulk_modulus_GPa": 18.4}, "structure": {"cell": {"a": 7.295, "c": 19.669}, "sites": [["Co", "4a", 0, 0, 0], ["C", "8f", 0.0616, 0.25, 0.125], ["C", "8f", 0.4284, 0.25, 0.125], ["C", "16g", 0.1646, 0.1704, 0.3242], ["N", "16g", 0.146, 0.1598, 0.075], ["H", "8f", 0.5764, 0.25, 0.125], ["H", "8f", 0.9134, 0.25, 0.125], ["H", "16g", 0.0971, 0.1044, 0.2818], ["Cl", "8e", 0.233, 0.767, 0]], "relaxed_in": "r²SCAN+rVV10", "starting_structure": "a measured one from the Crystallography Open Database"}, "ground_state": {"method": "r²SCAN+rVV10", "program": "dft", "energy_above_hull_meV_per_atom": 223, "band_gap_eV": 1.58, "magnetic_order": "antiferromagnetic"}, "notes_on_the_results": {"notes": ["With 2% less and more volume (steps of 0.02 in ln V), and the shape and atoms relaxed, in the same magnetic order, the pressure changes by +0.41 and −0.33 GPa, which is a bulk modulus of 18.4 GPa. Each 1% of volume changes a by 0.55% and c by −0.10%.", "The r²SCAN+rVV10 gap changes by −10 meV when squeezed and by +8 meV when stretched, so dE/d ln V is 0.45 eV and dE/dP is −24.5 meV per GPa.", "The gap stays direct, so the least direct gap has nearly the same slope.", "The integral of the spin density's size, which is 0.14 μB per atom, changes by +0.01% when squeezed and by −0.01% when stretched, so d ln m/d ln V is 0.00.", "A slope of under 1 eV in the volume is within the method's error, so even its sign is unsure."]}, "run_times": {"this_property": ["r²SCAN+rVV10 relaxation in a fixed cell, 5 runs (46 atoms, 75 k-points, spin-polarised): from 49 s (2 steps) to 1.8 min (7 steps) on 16 vCPUs (AMD EPYC), summing to 6.4 min.", "r²SCAN+rVV10 single point with band energies, 3 runs (46 atoms, 75 k-points, bands at 22 k-points, spin-polarised): 37 to 52 s each on 16 vCPUs (AMD EPYC), summing to 2.3 min.", "Together these used 2.3 vCPU-hours."]}}